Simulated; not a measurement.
{"material": "amorphous Zn₀.₉Ga₀.₁O₁.₀₅ on 4H-SiC", "family": "amorphous insulators on GaN and silicon carbide", "design": {"channel": "4H-SiC", "host": "Zn", "guest": "Ga", "share": 0.1, "nitrogen": 0}, "what": "one periodic stack of amorphous Zn₀.₉Ga₀.₁O₁.₀₅ and 4H-SiC(0001), with two interfaces", "formula": "Ga6Zn57C120H24O78Si120", "method": "Quenched from the melt with the learned potential PET-MAD, and partly relaxed in r²SCAN with the channel's inner planes held. The barriers use this stack's line-up, HSE06 edges for the channel, and dielectric-dependent PBE0 edges for the vibrating glass. The channel is two mirrored halves, whose backs are capped with hydrogen and face each other across a gap.", "check_against_measurements": {"summary": "Barriers for holes were compared with 18 photoemission values from three groups, mostly of simple oxides on GaN. A change of insulator within one group's values was 0.63 eV off, against 1.03 eV for predicting no change, but among the metal oxides alone it was hardly better than predicting no change. Barriers for electrons failed the same check (1.6 eV off, no better than no change), and oxynitrides, the interface's own dipole and the other properties are unchecked.", "properties": {"barrier for holes": {"bar": "missed, with an error in a change of 0.63 eV, where 0.5 was allowed and predicting no change gives 1.03", "least_change_taken_as_resolved": "0.65 eV"}}, "failed": {"barrier for electrons": "an error in a change of 1.63 eV, against a bar of 0.50 and 1.60 for predicting no change"}}, "known_limit": "Against 12 measured cases on GaN and SiC, ten of this method's conduction edges were within about 0.8 eV, as often high as low. MgO's was about 3 eV too low, and that of an oxide of Al and Ti 1.5 eV too high. So a change in the barrier for electrons between insulators was no better than predicting none.", "caveats": ["By our own rule, a cell is partly crystallised if its cations' strongest Bragg peak is over half a perfect crystal's. Glassy ones have 0.15 to 0.4 of it, and some lie between.", "The hybrid's gaps of these glasses can miss those of real films by about 2 eV either way. Silica's is 9.9 eV against a measured 8.9 (Afanas'ev and Stesmans, 2000), and MgO's barriers on GaN are 2.3 eV for holes and 0.1 for electrons, against a measured 1.2 and 2.8 (Supardan and colleagues, 2019)."], "quench_ps": 14.4, "partly_crystallised": false, "strongest_bragg_peak_of_the_cations": 0.22, "barriers_ev": {"electrons": -2.008, "holes": 1.855}, "r2scan_gap_at_one_k_point_ev": 0.923, "largest_force_left_ev_angstrom": 0.507, "structure_from_learned_potential": {"lattice_angstrom": [[9.228, 5.328, 0.0], [-9.228, 5.328, 0.0], [0.0, 0.0, 48.213]], "sites_fractional": [["Si", 0.9994, 0.5047, 0.5689], ["Si", 0.1687, 0.8387, 0.5682], ["Si", 0.0023, 0.0054, 0.5678], ["Si", 0.1726, 0.343, 0.5683], ["Si", 0.3326, 0.6753, 0.5691], ["Si", 0.3364, 0.1739, 0.5682], ["Si", 0.502, 0.506, 0.5681], ["Si", 0.6674, 0.8404, 0.569], ["Si", 0.5, 0.0076, 0.5686], ["Si", 0.6692, 0.3392, 0.5694], ["Si", 0.8312, 0.6739, 0.5693], ["Si", 0.836, 0.1724, 0.5674], ["C", 0.1654, 0.6705, 0.5554], ["C", 0.3336, 0.006, 0.555], ["C", 0.1695, 0.1736, 0.5555], ["C", 0.3364, 0.5088, 0.5554], ["C", 0.5001, 0.8399, 0.5559], ["C", 0.5033, 0.3388, 0.5555], ["C", 0.6668, 0.6729, 0.5553], ["C", 0.8353, 0.0051, 0.5551], ["C", 0.6688, 0.1731, 0.5555], ["C", 0.8335, 0.5059, 0.5562], ["C", 0.0005, 0.8373, 0.5557], ["C", 0.0035, 0.3398, 0.5556], ["Si", 0.1663, 0.6671, 0.5163], ["Si", 0.3333, 0.0009, 0.5162], ["Si", 0.1671, 0.1678, 0.5162], ["Si", 0.3339, 0.5018, 0.5163], ["Si", 0.4999, 0.8342, 0.5166], ["Si", 0.5008, 0.3341, 0.5163], ["Si", 0.6667, 0.6678, 0.5164], ["Si", 0.8334, 0.0005, 0.5161], ["Si", 0.6668, 0.1678, 0.5163], ["Si", 0.8331, 0.5009, 0.5167], ["Si", 0.9998, 0.8336, 0.5164], ["Si", 0.0008, 0.3346, 0.5163], ["C", 0.1667, 0.5, 0.5032], ["C", 0.3333, 0.8333, 0.5032], ["C", 0.1667, 1.0, 0.5032], ["C", 0.3333, 0.3333, 0.5032], ["C", 0.5, 0.6667, 0.5032], ["C", 0.5, 0.1667, 0.5032], ["C", 0.6667, 0.5, 0.5032], ["C", 0.8333, 0.8333, 0.5032], ["C", 0.6667, 1.0, 0.5032], ["C", 0.8333, 0.3333, 0.5032], ["C", 0.0, 0.6667, 0.5032], ["C", 0.0, 0.1667, 0.5032], ["Si", 0.1667, 0.5, 0.464], ["Si", 0.3333, 0.8333, 0.464], ["Si", 0.1667, 1.0, 0.464], ["Si", 0.3333, 0.3333, 0.464], ["Si", 0.5, 0.6667, 0.464], ["Si", 0.5, 0.1667, 0.464], ["Si", 0.6667, 0.5, 0.464], ["Si", 0.8333, 0.8333, 0.464], ["Si", 0.6667, 1.0, 0.464], ["Si", 0.8333, 0.3333, 0.464], ["Si", 0.0, 0.6667, 0.464], ["Si", 0.0, 0.1667, 0.464], ["C", 0.1667, 0.6667, 0.4509], ["C", 0.3333, 0.0, 0.4509], ["C", 0.1667, 0.1667, 0.4509], ["C", 0.3333, 0.5, 0.4509], ["C", 0.5, 0.8333, 0.4509], ["C", 0.5, 0.3333, 0.4509], ["C", 0.6667, 0.6667, 0.4509], ["C", 0.8333, 0.0, 0.4509], ["C", 0.6667, 0.1667, 0.4509], ["C", 0.8333, 0.5, 0.4509], ["C", 0.0, 0.8333, 0.4509], ["C", 0.0, 0.3333, 0.4509], ["Si", 0.1667, 0.6667, 0.4117], ["Si", 0.3333, 0.0, 0.4117], ["Si", 0.1667, 0.1667, 0.4117], ["Si", 0.3333, 0.5, 0.4117], ["Si", 0.5, 0.8333, 0.4117], ["Si", 0.5, 0.3333, 0.4117], ["Si", 0.6667, 0.6667, 0.4117], ["Si", 0.8333, 0.0, 0.4117], ["Si", 0.6667, 0.1667, 0.4117], ["Si", 0.8333, 0.5, 0.4117], ["Si", 0.0, 0.8333, 0.4117], ["Si", 0.0, 0.3333, 0.4117], ["C", 1.0, 0.5, 0.3988], ["C", 0.1667, 0.8333, 0.3988], ["C", 0.0, 0.0, 0.3988], ["C", 0.1667, 0.3333, 0.3988], ["C", 0.3333, 0.6667, 0.3988], ["C", 0.3333, 0.1667, 0.3988], ["C", 0.5, 0.5, 0.3988], ["C", 0.6667, 0.8333, 0.3988], ["C", 0.5, 1.0, 0.3988], ["C", 0.6667, 0.3333, 0.3988], ["C", 0.8333, 0.6667, 0.3988], ["C", 0.8333, 0.1667, 0.3988], ["Si", 1.0, 0.5, 0.3595], ["Si", 0.1667, 0.8333, 0.3595], ["Si", 0.0, 0.0, 0.3595], ["Si", 0.1667, 0.3333, 0.3595], ["Si", 0.3333, 0.6667, 0.3595], ["Si", 0.3333, 0.1667, 0.3595], ["Si", 0.5, 0.5, 0.3595], ["Si", 0.6667, 0.8333, 0.3595], ["Si", 0.5, 1.0, 0.3595], ["Si", 0.6667, 0.3333, 0.3595], ["Si", 0.8333, 0.6667, 0.3595], ["Si", 0.8333, 0.1667, 0.3595], ["C", 0.1667, 0.6667, 0.3464], ["C", 0.3333, 0.0, 0.3464], ["C", 0.1667, 0.1667, 0.3464], ["C", 0.3333, 0.5, 0.3464], ["C", 0.5, 0.8333, 0.3464], ["C", 0.5, 0.3333, 0.3464], ["C", 0.6667, 0.6667, 0.3464], ["C", 0.8333, 0.0, 0.3464], ["C", 0.6667, 0.1667, 0.3464], ["C", 0.8333, 0.5, 0.3464], ["C", 0.0, 0.8333, 0.3464], ["C", 0.0, 0.3333, 0.3464], ["H", 0.1667, 0.6667, 0.3242], ["H", 0.3333, 0.0, 0.3242], ["H", 0.1667, 0.1667, 0.3242], ["H", 0.3333, 0.5, 0.3242], ["H", 0.5, 0.8333, 0.3242], ["H", 0.5, 0.3333, 0.3242], ["H", 0.6667, 0.6667, 0.3242], ["H", 0.8333, 0.0, 0.3242], ["H", 0.6667, 0.1667, 0.3242], ["H", 0.8333, 0.5, 0.3242], ["H", 0.0, 0.8333, 0.3242], ["H", 0.0, 0.3333, 0.3242], ["Si", 0.9977, 0.499, 0.9993], ["Si", 0.1636, 0.8346, 0.9999], ["Si", 0.0013, 0.0049, 0.9997], ["Si", 0.1673, 0.3335, 0.9995], ["Si", 0.3304, 0.6659, 0.9999], ["Si", 0.3371, 0.166, 0.0009], ["Si", 0.4986, 0.4969, 0.999], ["Si", 0.6623, 0.8282, 0.9992], ["Si", 0.4985, 0.9984, 0.0009], ["Si", 0.6654, 0.3334, 0.0011], ["Si", 0.8327, 0.6697, 0.0003], ["Si", 0.8271, 0.1634, 0.0001], ["C", 0.1638, 0.6666, 0.0125], ["C", 0.3321, 0.9977, 0.0135], ["C", 0.1689, 0.168, 0.0129], ["C", 0.332, 0.4997, 0.0126], ["C", 0.4986, 0.832, 0.0131], ["C", 0.4997, 0.3331, 0.0137], ["C", 0.6647, 0.6651, 0.0129], ["C", 0.8309, 0.9979, 0.0123], ["C", 0.6642, 0.1658, 0.0136], ["C", 0.8329, 0.5015, 0.013], ["C", 0.999, 0.8368, 0.0129], ["C", 0.998, 0.3314, 0.0121], ["Si", 0.1661, 0.6666, 0.0519], ["Si", 0.3331, 0.9994, 0.0524], ["Si", 0.1671, 0.167, 0.0521], ["Si", 0.3332, 0.4999, 0.0518], ["Si", 0.4998, 0.833, 0.0522], ["Si", 0.4999, 0.3337, 0.0524], ["Si", 0.6661, 0.6663, 0.052], ["Si", 0.8328, 0.9993, 0.0519], ["Si", 0.6662, 0.1664, 0.0525], ["Si", 0.8334, 0.5004, 0.0521], ["Si", 0.9999, 0.8341, 0.0521], ["Si", 0.9998, 0.3331, 0.0518], ["C", 0.1667, 0.5, 0.0652], ["C", 0.3333, 0.8333, 0.0652], ["C", 0.1667, 1.0, 0.0652], ["C", 0.3333, 0.3333, 0.0652], ["C", 0.5, 0.6667, 0.0652], ["C", 0.5, 0.1667, 0.0652], ["C", 0.6667, 0.5, 0.0652], ["C", 0.8333, 0.8333, 0.0652], ["C", 0.6667, 1.0, 0.0652], ["C", 0.8333, 0.3333, 0.0652], ["C", 0.0, 0.6667, 0.0652], ["C", 0.0, 0.1667, 0.0652], ["Si", 0.1667, 0.5, 0.1044], ["Si", 0.3333, 0.8333, 0.1044], ["Si", 0.1667, 1.0, 0.1044], ["Si", 0.3333, 0.3333, 0.1044], ["Si", 0.5, 0.6667, 0.1044], ["Si", 0.5, 0.1667, 0.1044], ["Si", 0.6667, 0.5, 0.1044], ["Si", 0.8333, 0.8333, 0.1044], ["Si", 0.6667, 1.0, 0.1044], ["Si", 0.8333, 0.3333, 0.1044], ["Si", 0.0, 0.6667, 0.1044], ["Si", 0.0, 0.1667, 0.1044], ["C", 0.1667, 0.6667, 0.1175], ["C", 0.3333, 0.0, 0.1175], ["C", 0.1667, 0.1667, 0.1175], ["C", 0.3333, 0.5, 0.1175], ["C", 0.5, 0.8333, 0.1175], ["C", 0.5, 0.3333, 0.1175], ["C", 0.6667, 0.6667, 0.1175], ["C", 0.8333, 0.0, 0.1175], ["C", 0.6667, 0.1667, 0.1175], ["C", 0.8333, 0.5, 0.1175], ["C", 0.0, 0.8333, 0.1175], ["C", 0.0, 0.3333, 0.1175], ["Si", 0.1667, 0.6667, 0.1567], ["Si", 0.3333, 0.0, 0.1567], ["Si", 0.1667, 0.1667, 0.1567], ["Si", 0.3333, 0.5, 0.1567], ["Si", 0.5, 0.8333, 0.1567], ["Si", 0.5, 0.3333, 0.1567], ["Si", 0.6667, 0.6667, 0.1567], ["Si", 0.8333, 0.0, 0.1567], ["Si", 0.6667, 0.1667, 0.1567], ["Si", 0.8333, 0.5, 0.1567], ["Si", 0.0, 0.8333, 0.1567], ["Si", 0.0, 0.3333, 0.1567], ["C", 1.0, 0.5, 0.1696], ["C", 0.1667, 0.8333, 0.1696], ["C", 0.0, 0.0, 0.1696], ["C", 0.1667, 0.3333, 0.1696], ["C", 0.3333, 0.6667, 0.1696], ["C", 0.3333, 0.1667, 0.1696], ["C", 0.5, 0.5, 0.1696], ["C", 0.6667, 0.8333, 0.1696], ["C", 0.5, 1.0, 0.1696], ["C", 0.6667, 0.3333, 0.1696], ["C", 0.8333, 0.6667, 0.1696], ["C", 0.8333, 0.1667, 0.1696], ["Si", 1.0, 0.5, 0.2089], ["Si", 0.1667, 0.8333, 0.2089], ["Si", 0.0, 0.0, 0.2089], ["Si", 0.1667, 0.3333, 0.2089], ["Si", 0.3333, 0.6667, 0.2089], ["Si", 0.3333, 0.1667, 0.2089], ["Si", 0.5, 0.5, 0.2089], ["Si", 0.6667, 0.8333, 0.2089], ["Si", 0.5, 1.0, 0.2089], ["Si", 0.6667, 0.3333, 0.2089], ["Si", 0.8333, 0.6667, 0.2089], ["Si", 0.8333, 0.1667, 0.2089], ["C", 0.1667, 0.6667, 0.222], ["C", 0.3333, 0.0, 0.222], ["C", 0.1667, 0.1667, 0.222], ["C", 0.3333, 0.5, 0.222], ["C", 0.5, 0.8333, 0.222], ["C", 0.5, 0.3333, 0.222], ["C", 0.6667, 0.6667, 0.222], ["C", 0.8333, 0.0, 0.222], ["C", 0.6667, 0.1667, 0.222], ["C", 0.8333, 0.5, 0.222], ["C", 0.0, 0.8333, 0.222], ["C", 0.0, 0.3333, 0.222], ["H", 0.1667, 0.6667, 0.2442], ["H", 0.3333, 0.0, 0.2442], ["H", 0.1667, 0.1667, 0.2442], ["H", 0.3333, 0.5, 0.2442], ["H", 0.5, 0.8333, 0.2442], ["H", 0.5, 0.3333, 0.2442], ["H", 0.6667, 0.6667, 0.2442], ["H", 0.8333, 0.0, 0.2442], ["H", 0.6667, 0.1667, 0.2442], ["H", 0.8333, 0.5, 0.2442], ["H", 0.0, 0.8333, 0.2442], ["H", 0.0, 0.3333, 0.2442], ["Zn", 0.576, 0.162, 0.6786], ["Zn", 0.5703, 0.1803, 0.7375], ["O", 0.7512, 0.4604, 0.7985], ["O", 0.8643, 0.504, 0.9115], ["Zn", 0.1111, 0.0454, 0.8817], ["Zn", 0.27, 0.9363, 0.6864], ["O", 0.7424, 0.7636, 0.7616], ["Zn", 0.1206, 0.3198, 0.7771], ["O", 0.2227, 0.0726, 0.7074], ["Zn", 0.9756, 0.2141, 0.9454], ["O", 0.1718, 0.6937, 0.9152], ["Zn", 0.2828, 0.2195, 0.6773], ["O", 0.4758, 0.4283, 0.8178], ["O", 0.9981, 0.4217, 0.7047], ["O", 0.0118, 0.216, 0.6465], ["O", 0.1857, 0.0576, 0.6498], ["Zn", 0.5456, 0.3189, 0.7972], ["Zn", 0.8201, 0.3288, 0.7897], ["Zn", 0.7994, 0.6221, 0.7759], ["O", 0.8907, 0.5754, 0.745], ["Zn", 0.8944, 0.1623, 0.739], ["O", 0.1866, 0.3557, 0.6026], ["Zn", 0.6718, 0.1534, 0.8389], ["Zn", 0.2574, 0.3897, 0.908], ["Zn", 0.8869, 0.7419, 0.8385], ["O", 0.4971, 0.0243, 0.602], ["Zn", 0.42, 0.8028, 0.8297], ["Zn", 0.5133, 0.1725, 0.9468], ["O", 0.5709, 0.1854, 0.9084], ["Zn", 0.3121, 0.8261, 0.9468], ["Zn", 0.9926, 0.8466, 0.9465], ["O", 0.5256, 0.9198, 0.7581], ["O", 0.4983, 0.9999, 0.9665], ["Zn", 0.5967, 0.022, 0.8912], ["Zn", 0.0353, 0.7659, 0.7332], ["Zn", 0.8082, 0.5018, 0.9495], ["Zn", 0.7582, 0.9901, 0.6752], ["O", 0.3487, 0.1624, 0.967], ["O", 0.1243, 0.7476, 0.7002], ["Zn", 0.6679, 0.1577, 0.6216], ["O", 0.4666, 0.8753, 0.9174], ["Zn", 0.3525, 0.5459, 0.6258], ["Zn", 0.9119, 0.1964, 0.8853], ["Zn", 0.6922, 0.8595, 0.8346], ["Zn", 0.4824, 0.6604, 0.6838], ["O", 0.9848, 0.3103, 0.8035], ["O", 0.3505, 0.6681, 0.7117], ["O", 0.163, 0.3227, 0.9652], ["O", 0.5216, 0.7322, 0.8088], ["Ga", 0.4809, 0.8627, 0.7213], ["O", 0.8319, 0.8848, 0.6507], ["O", 0.9916, 0.5011, 0.6032], ["Zn", 0.0077, 0.8779, 0.6328], ["Zn", 0.0094, 0.7035, 0.8961], ["O", 0.8382, 0.178, 0.6014], ["O", 0.3006, 0.7303, 0.8612], ["Zn", 0.8484, 0.0279, 0.6232], ["Zn", 0.4559, 0.014, 0.7842], ["O", 0.4853, 0.285, 0.663], ["O", 0.9113, 0.1035, 0.7028], ["O", 0.7863, 0.2551, 0.7494], ["Zn", 0.9387, 0.6987, 0.6793], ["O", 0.5526, 0.5439, 0.7098], ["O", 0.3209, 0.6787, 0.603], ["O", 0.6487, 0.8162, 0.9652], ["O", 0.2435, 0.3584, 0.6937], ["O", 0.3104, 0.8849, 0.8112], ["Zn", 0.1665, 0.5976, 0.6899], ["Zn", 0.8542, 0.5415, 0.6259], ["O", 0.2761, 0.0497, 0.8658], ["O", 0.0499, 0.3325, 0.9123], ["O", 0.5849, 0.3953, 0.8759], ["O", 0.2502, 0.2102, 0.9082], ["Zn", 0.5917, 0.5253, 0.8484], ["O", 0.3411, 0.1852, 0.6026], ["O", 0.1596, 0.8426, 0.9658], ["Zn", 0.2308, 0.8661, 0.8522], ["O", 0.8417, 0.6785, 0.9662], ["O", 0.7913, 0.2657, 0.8687], ["O", 0.7255, 0.7332, 0.8592], ["O", 0.6284, 0.8488, 0.7031], ["O", 0.9687, 0.0837, 0.8617], ["Zn", 0.0419, 0.2911, 0.6838], ["O", 0.6154, 0.1715, 0.8044], ["Zn", 0.6419, 0.8582, 0.7775], ["O", 0.9034, 0.805, 0.7078], ["O", 0.9831, 0.4921, 0.9655], ["Zn", 0.7123, 0.7364, 0.7219], ["Zn", 0.476, 0.6366, 0.9471], ["Zn", 0.0373, 0.3812, 0.6266], ["Ga", 0.8522, 0.4181, 0.7244], ["Zn", 0.2044, 0.176, 0.9473], ["O", 0.5004, 0.503, 0.602], ["O", 0.3905, 0.5842, 0.9093], ["O", 0.187, 0.559, 0.65], ["O", 0.18, 0.8454, 0.6019], ["Zn", 0.2492, 0.1075, 0.7468], ["O", 0.6646, 0.3322, 0.9672], ["O", 0.0402, 0.1332, 0.7581], ["O", 0.0127, 0.0203, 0.9651], ["Zn", 0.1354, 0.8395, 0.795], ["Zn", 0.0555, 0.5016, 0.9288], ["O", 0.0294, 0.7326, 0.8579], ["O", 0.6653, 0.3343, 0.7076], ["O", 0.9405, 0.7864, 0.8017], ["Zn", 0.5084, 0.3546, 0.624], ["O", 0.4965, 0.4921, 0.9657], ["Zn", 0.8139, 0.8821, 0.8901], ["Zn", 0.9446, 0.1467, 0.8253], ["Zn", 0.6551, 0.9732, 0.9441], ["O", 0.436, 0.1782, 0.7653], ["O", 0.4667, 0.0211, 0.7091], ["O", 0.0273, 0.7123, 0.6436], ["Ga", 0.2058, 0.7259, 0.6314], ["Ga", 0.721, 0.3581, 0.8908], ["Zn", 0.0204, 0.0087, 0.7033], ["O", 0.6722, 0.3419, 0.6046], ["O", 0.1169, 0.9161, 0.7605], ["Zn", 0.1568, 0.1845, 0.6247], ["O", 0.8109, 0.9775, 0.8043], ["O", 0.9781, 0.871, 0.907], ["O", 0.6998, 0.1208, 0.6584], ["O", 0.8087, 0.1493, 0.9661], ["Ga", 0.6093, 0.449, 0.6852], ["O", 0.0077, 0.0111, 0.6018], ["O", 0.7745, 0.021, 0.9089], ["Zn", 0.33, 0.0204, 0.6249], ["Zn", 0.4319, 0.5405, 0.7939], ["Zn", 0.9368, 0.9375, 0.7762], ["O", 0.6761, 0.8512, 0.6025], ["Zn", 0.3413, 0.4729, 0.7251], ["O", 0.7618, 0.5448, 0.6619], ["Ga", 0.338, 0.7149, 0.8966], ["Zn", 0.6807, 0.7104, 0.6291], ["O", 0.3055, 0.4523, 0.7642], ["O", 0.3285, 0.6695, 0.9661], ["Zn", 0.4168, 0.21, 0.8854], ["O", 0.8223, 0.678, 0.6032], ["O", 0.5081, 0.5908, 0.6509], ["O", 0.3355, 0.8903, 0.6524], ["O", 0.5989, 0.9593, 0.8531]]}, "structure_after_r2scan": {"lattice_angstrom": [[9.228, 5.328, 0.0], [-9.228, 5.328, 0.0], [0.0, 0.0, 48.213]], "sites_fractional": [["Si", 0.0003, 0.5008, 0.5686], ["Si", 0.1682, 0.8358, 0.568], ["Si", 0.0014, 0.0022, 0.5674], ["Si", 0.1727, 0.3395, 0.5681], ["Si", 0.333, 0.6723, 0.5689], ["Si", 0.3351, 0.1702, 0.5686], ["Si", 0.5018, 0.5024, 0.5677], ["Si", 0.6677, 0.8376, 0.569], ["Si", 0.4997, 0.0044, 0.5685], ["Si", 0.6689, 0.3354, 0.5692], ["Si", 0.8318, 0.6703, 0.5689], ["Si", 0.8364, 0.1693, 0.5674], ["C", 0.1659, 0.6681, 0.5554], ["C", 0.3333, 0.0034, 0.5552], ["C", 0.1691, 0.1703, 0.5556], ["C", 0.3364, 0.506, 0.5554], ["C", 0.5005, 0.8373, 0.556], ["C", 0.5023, 0.3348, 0.5557], ["C", 0.6671, 0.6701, 0.5554], ["C", 0.8349, 0.0023, 0.555], ["C", 0.6688, 0.17, 0.5555], ["C", 0.8338, 0.5028, 0.5562], ["C", 0.0003, 0.8346, 0.5555], ["C", 0.0036, 0.3365, 0.5554], ["Si", 0.1664, 0.6667, 0.5163], ["Si", 0.3333, 0.0007, 0.5162], ["Si", 0.1672, 0.1673, 0.5162], ["Si", 0.334, 0.5015, 0.5163], ["Si", 0.5001, 0.8338, 0.5166], ["Si", 0.5006, 0.3332, 0.5163], ["Si", 0.6667, 0.6674, 0.5163], ["Si", 0.8333, 0.0, 0.5161], ["Si", 0.6669, 0.1673, 0.5163], ["Si", 0.8332, 0.5004, 0.5166], ["Si", 0.9998, 0.8331, 0.5163], ["Si", 0.0009, 0.3339, 0.5162], ["C", 0.1667, 0.5, 0.5032], ["C", 0.3333, 0.8333, 0.5032], ["C", 0.1667, 1.0, 0.5032], ["C", 0.3333, 0.3333, 0.5032], ["C", 0.5, 0.6667, 0.5032], ["C", 0.5, 0.1667, 0.5032], ["C", 0.6667, 0.5, 0.5032], ["C", 0.8333, 0.8333, 0.5032], ["C", 0.6667, 1.0, 0.5032], ["C", 0.8333, 0.3333, 0.5032], ["C", 0.0, 0.6667, 0.5032], ["C", 0.0, 0.1667, 0.5032], ["Si", 0.1667, 0.5, 0.464], ["Si", 0.3333, 0.8333, 0.464], ["Si", 0.1667, 1.0, 0.464], ["Si", 0.3333, 0.3333, 0.464], ["Si", 0.5, 0.6667, 0.464], ["Si", 0.5, 0.1667, 0.464], ["Si", 0.6667, 0.5, 0.464], ["Si", 0.8333, 0.8333, 0.464], ["Si", 0.6667, 1.0, 0.464], ["Si", 0.8333, 0.3333, 0.464], ["Si", 0.0, 0.6667, 0.464], ["Si", 0.0, 0.1667, 0.464], ["C", 0.1667, 0.6667, 0.4509], ["C", 0.3333, 0.0, 0.4509], ["C", 0.1667, 0.1667, 0.4509], ["C", 0.3333, 0.5, 0.4509], ["C", 0.5, 0.8333, 0.4509], ["C", 0.5, 0.3333, 0.4509], ["C", 0.6667, 0.6667, 0.4509], ["C", 0.8333, 0.0, 0.4509], ["C", 0.6667, 0.1667, 0.4509], ["C", 0.8333, 0.5, 0.4509], ["C", 0.0, 0.8333, 0.4509], ["C", 0.0, 0.3333, 0.4509], ["Si", 0.1667, 0.6667, 0.4117], ["Si", 0.3333, 0.0, 0.4117], ["Si", 0.1667, 0.1667, 0.4117], ["Si", 0.3333, 0.5, 0.4117], ["Si", 0.5, 0.8333, 0.4117], ["Si", 0.5, 0.3333, 0.4117], ["Si", 0.6667, 0.6667, 0.4117], ["Si", 0.8333, 0.0, 0.4117], ["Si", 0.6667, 0.1667, 0.4117], ["Si", 0.8333, 0.5, 0.4117], ["Si", 0.0, 0.8333, 0.4117], ["Si", 0.0, 0.3333, 0.4117], ["C", 1.0, 0.5, 0.3988], ["C", 0.1667, 0.8333, 0.3988], ["C", 0.0, 0.0, 0.3988], ["C", 0.1667, 0.3333, 0.3988], ["C", 0.3333, 0.6667, 0.3988], ["C", 0.3333, 0.1667, 0.3988], ["C", 0.5, 0.5, 0.3988], ["C", 0.6667, 0.8333, 0.3988], ["C", 0.5, 1.0, 0.3988], ["C", 0.6667, 0.3333, 0.3988], ["C", 0.8333, 0.6667, 0.3988], ["C", 0.8333, 0.1667, 0.3988], ["Si", 1.0, 0.5, 0.3595], ["Si", 0.1667, 0.8333, 0.3595], ["Si", 0.0, 0.0, 0.3595], ["Si", 0.1667, 0.3333, 0.3595], ["Si", 0.3333, 0.6667, 0.3595], ["Si", 0.3333, 0.1667, 0.3595], ["Si", 0.5, 0.5, 0.3595], ["Si", 0.6667, 0.8333, 0.3595], ["Si", 0.5, 1.0, 0.3595], ["Si", 0.6667, 0.3333, 0.3595], ["Si", 0.8333, 0.6667, 0.3595], ["Si", 0.8333, 0.1667, 0.3595], ["C", 0.1667, 0.6667, 0.3464], ["C", 0.3333, 0.0, 0.3464], ["C", 0.1667, 0.1667, 0.3464], ["C", 0.3333, 0.5, 0.3464], ["C", 0.5, 0.8333, 0.3464], ["C", 0.5, 0.3333, 0.3464], ["C", 0.6667, 0.6667, 0.3464], ["C", 0.8333, 0.0, 0.3464], ["C", 0.6667, 0.1667, 0.3464], ["C", 0.8333, 0.5, 0.3464], ["C", 0.0, 0.8333, 0.3464], ["C", 0.0, 0.3333, 0.3464], ["H", 0.1667, 0.6667, 0.3242], ["H", 0.3333, 0.0, 0.3242], ["H", 0.1667, 0.1667, 0.3242], ["H", 0.3333, 0.5, 0.3242], ["H", 0.5, 0.8333, 0.3242], ["H", 0.5, 0.3333, 0.3242], ["H", 0.6667, 0.6667, 0.3242], ["H", 0.8333, 0.0, 0.3242], ["H", 0.6667, 0.1667, 0.3242], ["H", 0.8333, 0.5, 0.3242], ["H", 0.0, 0.8333, 0.3242], ["H", 0.0, 0.3333, 0.3242], ["Si", 0.9977, 0.4965, 0.9994], ["Si", 0.1633, 0.8314, 0.9998], ["Si", 0.9984, 0.0004, 0.9999], ["Si", 0.1676, 0.3319, 0.9998], ["Si", 0.3309, 0.6634, 0.0003], ["Si", 0.3362, 0.161, 0.0011], ["Si", 0.4946, 0.4902, 0.9993], ["Si", 0.6626, 0.8252, 0.9995], ["Si", 0.4993, 0.9954, 0.001], ["Si", 0.6653, 0.3315, 0.0008], ["Si", 0.832, 0.6661, 1.0], ["Si", 0.8281, 0.1609, 0.9994], ["C", 0.164, 0.6642, 0.0126], ["C", 0.332, 0.9944, 0.0135], ["C", 0.1684, 0.1653, 0.0126], ["C", 0.3321, 0.4974, 0.0129], ["C", 0.4991, 0.8297, 0.0133], ["C", 0.499, 0.3295, 0.0136], ["C", 0.6625, 0.6598, 0.0124], ["C", 0.8298, 0.9956, 0.0125], ["C", 0.6652, 0.1644, 0.0131], ["C", 0.8328, 0.499, 0.0129], ["C", 0.9982, 0.8336, 0.0127], ["C", 0.9982, 0.3289, 0.0119], ["Si", 0.1661, 0.6663, 0.0519], ["Si", 0.333, 0.9987, 0.0525], ["Si", 0.1672, 0.167, 0.052], ["Si", 0.333, 0.4994, 0.0521], ["Si", 0.4998, 0.8325, 0.0523], ["Si", 0.4997, 0.3329, 0.0524], ["Si", 0.6655, 0.6649, 0.0519], ["Si", 0.8323, 0.9989, 0.0518], ["Si", 0.6665, 0.166, 0.0522], ["Si", 0.8333, 0.4999, 0.0521], ["Si", 0.9998, 0.8335, 0.052], ["Si", 0.9995, 0.3324, 0.0517], ["C", 0.1667, 0.5, 0.0652], ["C", 0.3333, 0.8333, 0.0652], ["C", 0.1667, 1.0, 0.0652], ["C", 0.3333, 0.3333, 0.0652], ["C", 0.5, 0.6667, 0.0652], ["C", 0.5, 0.1667, 0.0652], ["C", 0.6667, 0.5, 0.0652], ["C", 0.8333, 0.8333, 0.0652], ["C", 0.6667, 1.0, 0.0652], ["C", 0.8333, 0.3333, 0.0652], ["C", 0.0, 0.6667, 0.0652], ["C", 0.0, 0.1667, 0.0652], ["Si", 0.1667, 0.5, 0.1044], ["Si", 0.3333, 0.8333, 0.1044], ["Si", 0.1667, 1.0, 0.1044], ["Si", 0.3333, 0.3333, 0.1044], ["Si", 0.5, 0.6667, 0.1044], ["Si", 0.5, 0.1667, 0.1044], ["Si", 0.6667, 0.5, 0.1044], ["Si", 0.8333, 0.8333, 0.1044], ["Si", 0.6667, 1.0, 0.1044], ["Si", 0.8333, 0.3333, 0.1044], ["Si", 0.0, 0.6667, 0.1044], ["Si", 0.0, 0.1667, 0.1044], ["C", 0.1667, 0.6667, 0.1175], ["C", 0.3333, 0.0, 0.1175], ["C", 0.1667, 0.1667, 0.1175], ["C", 0.3333, 0.5, 0.1175], ["C", 0.5, 0.8333, 0.1175], ["C", 0.5, 0.3333, 0.1175], ["C", 0.6667, 0.6667, 0.1175], ["C", 0.8333, 0.0, 0.1175], ["C", 0.6667, 0.1667, 0.1175], ["C", 0.8333, 0.5, 0.1175], ["C", 0.0, 0.8333, 0.1175], ["C", 0.0, 0.3333, 0.1175], ["Si", 0.1667, 0.6667, 0.1567], ["Si", 0.3333, 0.0, 0.1567], ["Si", 0.1667, 0.1667, 0.1567], ["Si", 0.3333, 0.5, 0.1567], ["Si", 0.5, 0.8333, 0.1567], ["Si", 0.5, 0.3333, 0.1567], ["Si", 0.6667, 0.6667, 0.1567], ["Si", 0.8333, 0.0, 0.1567], ["Si", 0.6667, 0.1667, 0.1567], ["Si", 0.8333, 0.5, 0.1567], ["Si", 0.0, 0.8333, 0.1567], ["Si", 0.0, 0.3333, 0.1567], ["C", 1.0, 0.5, 0.1696], ["C", 0.1667, 0.8333, 0.1696], ["C", 0.0, 0.0, 0.1696], ["C", 0.1667, 0.3333, 0.1696], ["C", 0.3333, 0.6667, 0.1696], ["C", 0.3333, 0.1667, 0.1696], ["C", 0.5, 0.5, 0.1696], ["C", 0.6667, 0.8333, 0.1696], ["C", 0.5, 1.0, 0.1696], ["C", 0.6667, 0.3333, 0.1696], ["C", 0.8333, 0.6667, 0.1696], ["C", 0.8333, 0.1667, 0.1696], ["Si", 1.0, 0.5, 0.2089], ["Si", 0.1667, 0.8333, 0.2089], ["Si", 0.0, 0.0, 0.2089], ["Si", 0.1667, 0.3333, 0.2089], ["Si", 0.3333, 0.6667, 0.2089], ["Si", 0.3333, 0.1667, 0.2089], ["Si", 0.5, 0.5, 0.2089], ["Si", 0.6667, 0.8333, 0.2089], ["Si", 0.5, 1.0, 0.2089], ["Si", 0.6667, 0.3333, 0.2089], ["Si", 0.8333, 0.6667, 0.2089], ["Si", 0.8333, 0.1667, 0.2089], ["C", 0.1667, 0.6667, 0.222], ["C", 0.3333, 0.0, 0.222], ["C", 0.1667, 0.1667, 0.222], ["C", 0.3333, 0.5, 0.222], ["C", 0.5, 0.8333, 0.222], ["C", 0.5, 0.3333, 0.222], ["C", 0.6667, 0.6667, 0.222], ["C", 0.8333, 0.0, 0.222], ["C", 0.6667, 0.1667, 0.222], ["C", 0.8333, 0.5, 0.222], ["C", 0.0, 0.8333, 0.222], ["C", 0.0, 0.3333, 0.222], ["H", 0.1667, 0.6667, 0.2442], ["H", 0.3333, 0.0, 0.2442], ["H", 0.1667, 0.1667, 0.2442], ["H", 0.3333, 0.5, 0.2442], ["H", 0.5, 0.8333, 0.2442], ["H", 0.5, 0.3333, 0.2442], ["H", 0.6667, 0.6667, 0.2442], ["H", 0.8333, 0.0, 0.2442], ["H", 0.6667, 0.1667, 0.2442], ["H", 0.8333, 0.5, 0.2442], ["H", 0.0, 0.8333, 0.2442], ["H", 0.0, 0.3333, 0.2442], ["Zn", 0.5656, 0.1114, 0.6776], ["Zn", 0.5676, 0.1371, 0.7372], ["O", 0.7462, 0.407, 0.793], ["O", 0.8647, 0.4824, 0.9113], ["Zn", 0.1222, 0.028, 0.8851], ["Zn", 0.2729, 0.8997, 0.6883], ["O", 0.7465, 0.7267, 0.7606], ["Zn", 0.1233, 0.2768, 0.7782], ["O", 0.2254, 0.036, 0.7063], ["Zn", 0.9876, 0.171, 0.9466], ["O", 0.1671, 0.6662, 0.9161], ["Zn", 0.2943, 0.1915, 0.6786], ["O", 0.4841, 0.3931, 0.817], ["O", 0.0074, 0.3836, 0.7051], ["O", 0.0112, 0.2042, 0.6454], ["O", 0.1632, 0.0356, 0.6514], ["Zn", 0.5419, 0.2739, 0.7955], ["Zn", 0.8166, 0.2746, 0.7878], ["Zn", 0.7996, 0.578, 0.7735], ["O", 0.8884, 0.5363, 0.7415], ["Zn", 0.9102, 0.1153, 0.737], ["O", 0.1884, 0.3485, 0.6024], ["Zn", 0.6704, 0.123, 0.839], ["Zn", 0.2488, 0.3782, 0.9053], ["Zn", 0.8901, 0.7204, 0.8386], ["O", 0.4955, 0.02, 0.602], ["Zn", 0.416, 0.7638, 0.8302], ["Zn", 0.5208, 0.1631, 0.9475], ["O", 0.5755, 0.165, 0.909], ["Zn", 0.308, 0.8149, 0.9469], ["Zn", 0.9977, 0.845, 0.9471], ["O", 0.5229, 0.8733, 0.7593], ["O", 0.5003, 0.9909, 0.9665], ["Zn", 0.5969, 0.9962, 0.8914], ["Zn", 0.0381, 0.7313, 0.7316], ["Zn", 0.8128, 0.4999, 0.9491], ["Zn", 0.7535, 0.9593, 0.6762], ["O", 0.3524, 0.1553, 0.9669], ["O", 0.1342, 0.7065, 0.7], ["Zn", 0.6691, 0.1476, 0.6213], ["O", 0.4615, 0.8571, 0.9176], ["Zn", 0.3545, 0.5357, 0.6255], ["Zn", 0.9099, 0.1669, 0.8861], ["Zn", 0.6898, 0.8274, 0.8353], ["Zn", 0.4912, 0.6179, 0.6852], ["O", 0.9835, 0.2649, 0.8035], ["O", 0.358, 0.6259, 0.7129], ["O", 0.1678, 0.3283, 0.9651], ["O", 0.5212, 0.6949, 0.8096], ["Ga", 0.4848, 0.8196, 0.7226], ["O", 0.8355, 0.8667, 0.6504], ["O", 0.9945, 0.4933, 0.6028], ["Zn", 0.0029, 0.8508, 0.6276], ["Zn", 0.0101, 0.6789, 0.8963], ["O", 0.8399, 0.1725, 0.6014], ["O", 0.2965, 0.7022, 0.8616], ["Zn", 0.8477, 0.0194, 0.6243], ["Zn", 0.4488, 0.9709, 0.7838], ["O", 0.4892, 0.2529, 0.6618], ["O", 0.9251, 0.0622, 0.7006], ["O", 0.7955, 0.2052, 0.7478], ["Zn", 0.9483, 0.6489, 0.6794], ["O", 0.5637, 0.5047, 0.7097], ["O", 0.3225, 0.673, 0.6029], ["O", 0.6492, 0.8094, 0.9653], ["O", 0.2556, 0.3346, 0.6927], ["O", 0.3076, 0.8462, 0.8117], ["Zn", 0.177, 0.5569, 0.6902], ["Zn", 0.8508, 0.5233, 0.6247], ["O", 0.2827, 0.0293, 0.8675], ["O", 0.0449, 0.3033, 0.9132], ["O", 0.5945, 0.3707, 0.8742], ["O", 0.2742, 0.216, 0.9088], ["Zn", 0.5985, 0.4987, 0.8472], ["O", 0.337, 0.1771, 0.6036], ["O", 0.1622, 0.8402, 0.9657], ["Zn", 0.2377, 0.8473, 0.8529], ["O", 0.8399, 0.6741, 0.9657], ["O", 0.7884, 0.2336, 0.8688], ["O", 0.7269, 0.7044, 0.8596], ["O", 0.6348, 0.8126, 0.7038], ["O", 0.9731, 0.0553, 0.8633], ["Zn", 0.0497, 0.255, 0.6838], ["O", 0.6126, 0.1256, 0.8039], ["Zn", 0.6473, 0.8194, 0.7781], ["O", 0.9157, 0.7728, 0.7046], ["O", 0.9838, 0.4934, 0.9657], ["Zn", 0.729, 0.7053, 0.7204], ["Zn", 0.479, 0.6363, 0.9474], ["Zn", 0.0395, 0.3708, 0.6258], ["Ga", 0.8561, 0.3713, 0.7242], ["Zn", 0.3134, 0.2868, 0.9485], ["O", 0.5013, 0.497, 0.6015], ["O", 0.3925, 0.5684, 0.9095], ["O", 0.1939, 0.5446, 0.6492], ["O", 0.1755, 0.8402, 0.602], ["Zn", 0.2321, 0.0637, 0.7458], ["O", 0.6637, 0.332, 0.9667], ["O", 0.0525, 0.092, 0.7593], ["O", 0.0016, 0.0101, 0.9653], ["Zn", 0.13, 0.7873, 0.7954], ["Zn", 0.052, 0.4719, 0.9309], ["O", 0.0348, 0.7182, 0.8583], ["O", 0.6672, 0.2836, 0.7073], ["O", 0.9349, 0.7331, 0.8013], ["Zn", 0.51, 0.3484, 0.6243], ["O", 0.4822, 0.4765, 0.9652], ["Zn", 0.8158, 0.8554, 0.8908], ["Zn", 0.9464, 0.1062, 0.8262], ["Zn", 0.6601, 0.9699, 0.9452], ["O", 0.429, 0.1313, 0.7643], ["O", 0.4714, 0.9765, 0.7092], ["O", 0.0281, 0.6941, 0.6428], ["Ga", 0.2069, 0.7118, 0.6311], ["Ga", 0.726, 0.3336, 0.8911], ["Zn", 0.0205, 0.9578, 0.6857], ["O", 0.6725, 0.3361, 0.6045], ["O", 0.118, 0.8687, 0.7608], ["Zn", 0.1546, 0.1709, 0.6245], ["O", 0.8175, 0.9349, 0.8049], ["O", 0.9824, 0.8511, 0.9072], ["O", 0.6926, 0.079, 0.6562], ["O", 0.8189, 0.15, 0.965], ["Ga", 0.6195, 0.4053, 0.6862], ["O", 0.0049, 0.0028, 0.6016], ["O", 0.7711, 0.9925, 0.9092], ["Zn", 0.3283, 0.0106, 0.6246], ["Zn", 0.4355, 0.5049, 0.7939], ["Zn", 0.9411, 0.8917, 0.7761], ["O", 0.6768, 0.8464, 0.6026], ["Zn", 0.3472, 0.4332, 0.7261], ["O", 0.7719, 0.4951, 0.6628], ["Ga", 0.3337, 0.6953, 0.8974], ["Zn", 0.6774, 0.701, 0.6278], ["O", 0.308, 0.4086, 0.7647], ["O", 0.3299, 0.6639, 0.9664], ["Zn", 0.425, 0.1938, 0.886], ["O", 0.826, 0.6716, 0.6033], ["O", 0.5132, 0.5673, 0.65], ["O", 0.3345, 0.8802, 0.6517], ["O", 0.5969, 0.9275, 0.8532]]}, "definitions": "The barrier for holes is the channel's valence edge less the insulator's, and that for electrons is the insulator's conduction edge less the channel's. By our own rule, the glass's valence edge passes over one filled level for every 20 anions, which in oxides usually puts it 0.2 to 0.7 eV under the highest, and with nitrogen can put it further. Its conduction edge passes over up to as many empty levels that are spread over fewer than ten atoms.", "run_times": ["r²SCAN and HSE06 on the channel's crystal (8 atoms): 8 s on 16 vCPUs (Intel Xeon).", "melt, quench and vibrations of the glass with PET-MAD, 6 runs (131 atoms): 1,532 to 5,170 s each on 4 vCPUs (AMD EPYC, Intel Xeon).", "r²SCAN relaxation of the glass in the DFT code, 6 runs (131 atoms): 187 to 1,003 s each on 16 vCPUs (AMD EPYC, Intel Xeon).", "levels of the glass in the DFT code, once with HSE06 and twice with dielectric-dependent PBE0, 6 runs (131 atoms): 828 to 1,138 s each on 16 vCPUs (Intel Xeon).", "melt and quench of the insulator on the channel with PET-MAD, 10 runs (309 atoms): 700 to 1,623 s each on 16 vCPUs (AMD EPYC, Intel Xeon).", "r²SCAN relaxation of the stack in the DFT code, 10 runs (405 atoms): 390 to 910 s each on 16 vCPUs (AMD EPYC, Intel Xeon)."]}